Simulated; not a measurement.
{"formula": "Hg6Si2O7", "space_group": "C2/m", "property": "electronic permittivity and Born charges", "method": {"name": "HSE06 perturbation theory, with the ions held, on the structure from r²SCAN", "program": "dft", "known_error": "In our tests of HSE06 on 19 crystals without moments, the electronic permittivity was typically 2% from the measured one, and at worst 35% too low."}, "notes": ["The indices and the reflectance, at normal incidence, hold well below the gap and above the vibrations, and the polarisability is by Clausius and Mossotti's relation. A single permittivity is a mean over directions, and the single index and the reflectance follow from the mean electronic permittivity. The principal indices are listed lowest first, and the birefringence is their spread.", "Tensors have x along a and y in the plane of a and b, and a Born tensor is that of the atom at its site's listed position, with a row for each direction of the field. An element's sites are numbered in the structure's order.", "The structure's stability wasn't tested in HSE06.", "The values leave out spin–orbit coupling.", "The remaining notes are on the crystal's structure and ground state.", "The gap in r²SCAN is typically 20 to 30% too narrow, by our tests."], "caution": "Some of these results are doubtful; see the notes after them.", "values": {"electronic_permittivity": 4.92, "refractive_index": 2.22, "principal_refractive_indices": [2.037, 2.129, 2.464], "birefringence": 0.427, "reflectance_below_the_gap": 0.143, "electronic_polarisability_Å3_per_formula_unit": 34.6, "electronic_permittivity_tensor": [[5.94, 0, 0.42], [0, 4.15, 0], [0.42, 0, 4.66]], "born_charges_e": [{"site": "Hg1", "mean": 1.53, "tensor": [[2.29, 0, 0.44], [0, 1.42, 0], [0.43, 0, 0.88]]}, {"site": "Hg2", "mean": 1.57, "tensor": [[2.35, -0.15, 0.29], [-0.21, 0.95, -0.18], [0.33, -0.2, 1.4]]}, {"site": "Si", "mean": 3.66, "tensor": [[3.6, 0, -0.09], [0, 3.69, 0], [0.03, 0, 3.69]]}, {"site": "O1", "mean": -2.44, "tensor": [[-4.17, 0, -1.09], [0, -1.36, 0], [-1.09, 0, -1.79]]}, {"site": "O2", "mean": -2.44, "tensor": [[-3.11, 0, 0.18], [0, -1.86, 0], [-0.01, 0, -2.34]]}, {"site": "O3", "mean": -2.34, "tensor": [[-2.71, -0.1, -0.28], [0.08, -2.24, -0.62], [-0.28, -0.56, -2.06]]}]}, "measured": ["Measured: refractive index 2.1 (at 589 nm, least principal value).", "Measured: refractive index 2.58 (at 589 nm, greatest principal value)."], "structure": {"cell": {"a": 11.818, "b": 7.634, "c": 6.1, "beta": 111.57}, "sites": [["Hg", "4i", 0.3853, 0, 0.9528], ["Hg", "8j", 0.116, 0.26, 0.5831], ["Si", "4i", 0.1474, 0, 0.1031], ["O", "2a", 0, 0, 0], ["O", "4i", 0.1944, 0, 0.8805], ["O", "8j", 0.1937, 0.1766, 0.262]], "relaxed_in": "r²SCAN", "starting_structure": "a measured one from the Crystallography Open Database"}, "ground_state": {"method": "r²SCAN", "program": "dft", "energy_above_hull_meV_per_atom": 0, "magnetic_order": "none"}, "notes_on_the_results": {"notes": ["Those differ slightly, which adds to the error of any difference between the runs, and can by itself fail a check.", "The field's k-mesh was a little too coarse. So HSE06's response is corrected by two thirds of the change that r²SCAN shows from that mesh to a converged one, since HSE06's electronic permittivity changed by about that share in our tests. Uncorrected, the mean electronic permittivity is 4.83."]}, "run_times": {"this_property": ["HSE06 single point (15 atoms, 24 k-points): 17 s on 16 vCPUs (AMD EPYC).", "HSE06 DFPT permittivity and Born charges with their ground state (15 atoms, 24 k-points): 16 min on 16 vCPUs (Intel Xeon).", "r²SCAN DFPT permittivity and Born charges with their ground state (15 atoms, 24 k-points): 1.7 min on 16 vCPUs (Intel Xeon).", "r²SCAN DFPT permittivity and Born charges with their ground state (15 atoms, 60 k-points, further k-points of its own for the field's response): 83 s on 4 vCPUs (Intel Xeon).", "Together these used 4.8 vCPU-hours."]}}